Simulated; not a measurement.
{"formula": "RbBS2O8", "space_group": "P4/ncc", "property": "electric field gradients and quadrupole couplings", "method": {"name": "r²SCAN", "program": "dft", "known_error": "In our tests on 74 crystals, 83 quadrupole couplings of various elements lay typically 10% from the measured ones, and within 25% four times in five, though small ones can be far off."}, "notes": ["The gradients are for atoms at rest. Vzz is the tensor's principal value of largest size. A coupling is the size of eQVzz/h, for the isotope's tabulated quadrupole moment Q (Stone, IAEA, INDC(NDS)-0833, 2021). A site's number counts its element's sites in the structure's order.", "The remaining notes are on the crystal's structure and ground state.", "The gap in r²SCAN is typically 20 to 30% too narrow, by our tests."], "values": {"sites": {"Rb": {"Vzz_1e21_V_per_m2": 0.79, "asymmetry": 0.0, "isotope": "87Rb", "quadrupole_coupling_size_MHz": 2.56, "highest_NQR_line_MHz": 1.28}, "B": {"Vzz_1e21_V_per_m2": -0.175, "asymmetry": 0.0, "Vzz_axis": "along c", "isotope": "11B", "quadrupole_coupling_size_MHz": 0.172, "highest_NQR_line_MHz": 0.086}, "S": {"Vzz_1e21_V_per_m2": -7.0, "asymmetry": 0.79, "isotope": "33S", "quadrupole_coupling_size_MHz": 11.7, "highest_NQR_line_MHz": 6.45}, "O1": {"Vzz_1e21_V_per_m2": 12.6, "asymmetry": 0.11, "isotope": "17O", "quadrupole_coupling_size_MHz": 7.77, "highest_NQR_line_MHz": 2.33}, "O2": {"Vzz_1e21_V_per_m2": 15.9, "asymmetry": 0.39, "isotope": "17O", "quadrupole_coupling_size_MHz": 9.84, "highest_NQR_line_MHz": 2.87}}}, "structure": {"origin_choice": 2, "cell": {"a": 9.292, "c": 7.497}, "sites": [["Rb", "4c", 0.25, 0.25, 0.0663], ["B", "4b", 0.75, 0.25, 0], ["S", "8f", 0.0998, 0.9002, 0.25], ["O", "16g", 0.0393, 0.1263, 0.8248], ["O", "16g", 0.1225, 0.7197, 0.8903]], "relaxed_in": "r²SCAN", "starting_structure": "a guess, made by putting other elements into another crystal's structure, and relaxing or resizing it with learned potentials"}, "ground_state": {"method": "r²SCAN", "program": "dft", "energy_above_hull_meV_per_atom": 0, "magnetic_order": "none"}, "notes_on_the_results": {"notes": ["By Löwdin's projections, B's p orbital along the axis of Vzz holds 0.58 electrons, and the two across it 0.56 each on average. These counts move charge from anions to cations, so they compare only between sites with like neighbours, and to about 0.03 electron. In our tests an imbalance of under 0.2 electron followed the gradient poorly."]}, "run_times": {"this_property": ["r²SCAN single point with electric field gradients (48 atoms, 72 k-points): 12 s on 16 vCPUs (Intel Xeon).", "r²SCAN single point (48 atoms, 72 k-points): 23 s on 16 vCPUs (Intel Xeon).", "Together these used 9.3 vCPU-minutes."]}}